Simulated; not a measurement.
{"formula": "ZnGa2Al3", "space_group": "P-1", "property": "electric field gradients and quadrupole couplings", "method": {"name": "r²SCAN", "program": "dft", "known_error": "In our tests on 74 crystals, 83 quadrupole couplings of various elements lay typically 10% from the measured ones, and within 25% four times in five, though small ones can be far off."}, "notes": ["The gradients are for atoms at rest. Vzz is the tensor's principal value of largest size. A coupling is the size of eQVzz/h, for the isotope's tabulated quadrupole moment Q (Stone, IAEA, INDC(NDS)-0833, 2021). A site's number counts its element's sites in the structure's order."], "caution": "Some of these results are doubtful; see the notes after them.", "structure": {"cell": {"a": 4.927, "b": 6.302, "c": 13.033, "alpha": 85.12, "beta": 83.58, "gamma": 74.53}, "sites": [["Zn", "2i", 0.0366, 0.0215, 0.104], ["Zn", "2i", 0.1306, 0.0633, 0.3078], ["Ga", "2i", 0.2026, 0.108, 0.5199], ["Ga", "2i", 0.3764, 0.1915, 0.934], ["Ga", "2i", 0.4566, 0.238, 0.1428], ["Ga", "2i", 0.4532, 0.7209, 0.6486], ["Al", "2i", 0.0374, 0.5215, 0.6054], ["Al", "2i", 0.119, 0.5627, 0.8127], ["Al", "2i", 0.2008, 0.6118, 0.0208], ["Al", "2i", 0.2873, 0.656, 0.2299], ["Al", "2i", 0.291, 0.1409, 0.7277], ["Al", "2i", 0.3762, 0.6916, 0.4378]], "relaxed_in": "r²SCAN", "starting_structure": "a calculated one from the Alexandria database"}, "values": {"sites": {"Zn1": {"Vzz_1e21_V_per_m2": 1.71, "asymmetry": 0.8, "isotope": "67Zn", "quadrupole_coupling_size_MHz": 5.06, "highest_NQR_line_MHz": 1.38}, "Zn2": {"Vzz_1e21_V_per_m2": -1.75, "asymmetry": 0.89, "isotope": "67Zn", "quadrupole_coupling_size_MHz": 5.18, "highest_NQR_line_MHz": 1.39}, "Ga1": {"Vzz_1e21_V_per_m2": 2.63, "asymmetry": 0.66, "isotope": "69Ga", "quadrupole_coupling_size_MHz": 10.9, "highest_NQR_line_MHz": 5.83}, "Ga2": {"Vzz_1e21_V_per_m2": 0.56, "asymmetry": 0.94, "isotope": "69Ga", "quadrupole_coupling_size_MHz": 2.33, "highest_NQR_line_MHz": 1.32}, "Ga3": {"Vzz_1e21_V_per_m2": 1.52, "asymmetry": 0.56, "isotope": "69Ga", "quadrupole_coupling_size_MHz": 6.29, "highest_NQR_line_MHz": 3.3}, "Ga4": {"Vzz_1e21_V_per_m2": -1.35, "asymmetry": 0.32, "isotope": "69Ga", "quadrupole_coupling_size_MHz": 5.6, "highest_NQR_line_MHz": 2.85}, "Al1": {"Vzz_1e21_V_per_m2": 0.41, "asymmetry": 0.93, "Vzz_axis": "along its bonds to Ga and Zn", "isotope": "27Al", "quadrupole_coupling_size_MHz": 1.44, "highest_NQR_line_MHz": 0.386}, "Al2": {"Vzz_1e21_V_per_m2": -0.34, "asymmetry": 0.43, "Vzz_axis": "towards a neighbouring Al", "isotope": "27Al", "quadrupole_coupling_size_MHz": 1.19, "highest_NQR_line_MHz": 0.346}, "Al3": {"Vzz_1e21_V_per_m2": 0.3, "asymmetry": 0.97, "isotope": "27Al", "quadrupole_coupling_size_MHz": 1.06, "highest_NQR_line_MHz": 0.281}, "Al4": {"Vzz_1e21_V_per_m2": -0.44, "asymmetry": 0.77, "Vzz_axis": "at 77° to its shortest bond (to Zn)", "isotope": "27Al", "quadrupole_coupling_size_MHz": 1.58, "highest_NQR_line_MHz": 0.433}, "Al5": {"Vzz_1e21_V_per_m2": 0.46, "asymmetry": 0.51, "Vzz_axis": "at 78° to its shortest bond (to Ga)", "isotope": "27Al", "quadrupole_coupling_size_MHz": 1.62, "highest_NQR_line_MHz": 0.466}, "Al6": {"Vzz_1e21_V_per_m2": 0.29, "asymmetry": 0.91, "Vzz_axis": "towards a neighbouring Ga", "isotope": "27Al", "quadrupole_coupling_size_MHz": 1.03, "highest_NQR_line_MHz": 0.276}}}, "ground_state": {"method": "r²SCAN", "program": "dft", "energy_above_hull_meV_per_atom": 76, "magnetic_order": "none"}, "notes_on_the_results": {"notes": ["At Al1, a coarser mesh of k-points changes the gradient by 11%.", "At Al2, a coarser mesh of k-points changes the gradient by 12%.", "At Al3, a coarser mesh of k-points changes the gradient by 13%.", "At Al4, a coarser mesh of k-points changes the gradient by 10%.", "At Al5, a coarser mesh of k-points changes the gradient by 8%.", "At Al6, a coarser mesh of k-points changes the gradient by 10%.", "By Löwdin's projections, Al1's p orbital along the axis of Vzz holds 0.71 electrons, and the two across it 0.67 each on average; Al4's p orbital along the axis of Vzz holds 0.70 electrons, and the two across it 0.73 each on average; Al5's p orbital along the axis of Vzz holds 0.67 electrons, and the two across it 0.75 each on average. These counts move charge from anions to cations, so they compare only between sites with like neighbours, and to about 0.03 electron. In our tests an imbalance of under 0.2 electron followed the gradient poorly.", "At Zn1, Zn2, Ga1, Ga2, Ga3 and Ga4, a coarser mesh of k-points may change the gradient by up to a quarter, or by 0.04 × 10²¹ V/m² where it is small.", "Where the asymmetry is near 1, Vzz's sign and axis say little."]}, "run_times": {"this_property": ["r²SCAN single point with electric field gradients, 2 runs (24 atoms): 17 s (240 k-points) and 89 s (520 k-points) on 16 vCPUs.", "r²SCAN single point (24 atoms, 240 k-points): 70 s on 16 vCPUs (Intel Xeon).", "Together these used 47 vCPU-minutes."]}}